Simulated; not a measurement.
{"formula": "Sr2SnGeTe4", "space_group": "P2/m", "property": "spin–orbit splittings at the band edges", "method": {"name": "r²SCAN with spin–orbit coupling", "program": "dft", "known_error": "In our tests on 11 semiconductors with no atom heavier than tellurium, r²SCAN's split-off energies were typically 5% under the measured ones (in Carrier and Wei, arXiv:cond-mat/0403409), while its gaps are usually too narrow, and its spin splittings have had only one test against measurement (Sakano et al., arXiv:1205.3005)."}, "notes": ["The bands, and so the gap, were made self-consistent with spin–orbit coupling, with no atom moved.", "The crystal has an inversion, which with time reversal keeps every level twofold, so no band's spins are split.", "Coordinates of k are in the reciprocal axes of the conventional cell.", "The remaining notes are on the crystal's structure and ground state.", "The gap in r²SCAN+rVV10 is typically 20 to 30% too narrow, by our tests.", "With spin–orbit coupling a gap in r²SCAN+rVV10 is usually too narrow, so it needn't be nearer the real one than the gap without."], "values": {"r²SCAN_gap_without_the_coupling_eV": 1.44, "r²SCAN_gap_with_the_coupling_eV": 1.31, "valence_top_at": "zone-boundary point k = (0, 0, 0.5)", "conduction_bottom_at": "zone-boundary point k = (0, 0, 0.5)", "valence_spin_splitting_meV": 0, "valence_spin_splitting_coefficient_α_eV_Å": 0, "conduction_spin_splitting_meV": 0, "conduction_spin_splitting_coefficient_α_eV_Å": 0}, "structure": {"cell": {"a": 7.858, "b": 4.532, "c": 7.94, "beta": 109.21}, "sites": [["Sr", "1a", 0, 0, 0], ["Sr", "1e", 0.5, 0.5, 0], ["Sn", "1f", 0, 0.5, 0.5], ["Ge", "1g", 0.5, 0, 0.5], ["Te", "2m", 0.2525, 0, 0.7331], ["Te", "2n", 0.2655, 0.5, 0.2727]], "relaxed_in": "r²SCAN+rVV10", "starting_structure": "a calculated one from the Alexandria database"}, "ground_state": {"method": "r²SCAN+rVV10", "program": "dft", "energy_above_hull_meV_per_atom": 102, "magnetic_order": "none"}, "notes_on_the_results": {"notes": ["Without the coupling, neither edge is a threefold level that lies clear of the other bands, so no split-off energy is given."]}, "run_times": {"this_property": ["r²SCAN single point, 2 runs (8 atoms): 10 s (32 k-points) and 18 s (128 k-points) on 4 vCPUs (AMD EPYC).", "r²SCAN single point with band energies, 2 runs (8 atoms, 32 k-points): 11 s (bands at 15 k-points) and 25 s (bands at 94 k-points) on 4 vCPUs (AMD EPYC).", "r²SCAN+SOC single point with band energies (8 atoms, 32 k-points, with a search for the band edges over many further k-points): 10 s on 16 vCPUs (AMD EPYC).", "Together these used 6.9 vCPU-minutes."]}}